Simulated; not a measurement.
{"formula": "ZnMnO3", "space_group": "R-3", "property": "band gap and magnetic moments under pressure", "method": {"name": "r²SCAN+U (U = 1.7 eV on Mn), from cells of slightly less and more volume with the shape and atoms relaxed, at 0 K", "program": "dft", "known_error": "In our tests of r²SCAN on nine mostly stiff crystals without moments, the gap's dE/d ln V was on average 1.0 eV from the measured one and its dE/dP 7 meV per GPa, though a soft crystal's error per GPa can be many times that, and those tests say nothing of a magnet's slopes."}, "notes": ["The remaining notes are on the crystal's structure and ground state.", "In our tests on oxides, the gap in r²SCAN with a U missed measured ones by 0.5 eV on average, and was about as often too wide as too narrow.", "r²SCAN+U can choose the wrong magnetic order, or give one to a crystal that really has none."], "structure": {"cell": {"a": 4.961, "c": 13.756}, "sites": [["Zn", "6c", 0, 0, 0.134], ["Mn", "6c", 0, 0, 0.3409], ["O", "18f", 0.0155, 0.3745, 0.9229]], "relaxed_in": "r²SCAN+U (U = 1.7 eV on Mn)", "starting_structure": "a calculated one from the Materials Project"}, "values": {"gap_slope_with_pressure_meV_per_GPa": 14.2, "gap_slope_with_log_volume_eV": -2.69, "least_direct_gap_slope_with_log_volume_eV": -2.77, "log_moment_slope_with_log_volume": 0.46, "hydrostatic_bulk_modulus_GPa": 190}, "ground_state": {"method": "r²SCAN+U", "program": "dft", "energy_above_hull_meV_per_atom": 8, "band_gap_eV": 2.07, "magnetic_order": "ferromagnetic"}, "notes_on_the_results": {"notes": ["With 2% less and more volume (steps of 0.02 in ln V), and the shape and atoms relaxed, in the same magnetic order, the pressure changes by +3.99 and −3.59 GPa, which is a bulk modulus of 190 GPa. Each 1% of volume changes a by 0.27% and c by 0.46%.", "The r²SCAN+U gap changes by +54 meV when squeezed and by −53 meV when stretched, so dE/d ln V is −2.69 eV and dE/dP is 14.2 meV per GPa.", "The least direct gap changes by +56 meV when squeezed and by −55 meV when stretched, so its dE/d ln V is −2.77 eV and its dE/dP is 14.6 meV per GPa.", "The integral of the spin density's size, which is 0.67 μB per atom, changes by −0.89% when squeezed and by +0.94% when stretched, so d ln m/d ln V is 0.46. The net moment doesn't change."]}, "run_times": {"this_property": ["r²SCAN+U relaxation in a fixed cell, 5 runs (10 atoms, 432 k-points, spin-polarised): from 11 s (3 steps) to 16 s (4 steps) on 16 vCPUs (AMD EPYC), summing to 67 s.", "r²SCAN+U single point with band energies, 3 runs (10 atoms, 432 k-points, bands at 47 k-points, spin-polarised): 9 to 12 s each on 16 vCPUs (AMD EPYC), summing to 33 s.", "Together these used 27 vCPU-minutes."]}}